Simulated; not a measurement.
{"film": "amorphous Sn–Zn oxide (Sn:Zn = 2:1)", "defect": "one H in an oxygen vacancy", "series": "Single H atoms in oxygen vacancies in amorphous Sn–Zn oxide (Sn:Zn = 2:1), from site to site", "method": "Plane-wave PAW DFT in our DFT code, at the one k-point (¼, ¼, ¼) and at the film's own fixed lattice. r²SCAN found the structures, with the middle of a smooth cutoff at 330 eV in the searches and then at 540 eV. HSE06, DD-PBE0 and HISS are single points at those structures, at 510 eV. DD-PBE0 has 1/ε∞ = 0.261 of exact exchange, by the film's calculated ε∞, and HISS is a double range-separated hybrid. An even number of electrons was relaxed without spin, and then tested for a lower magnetic state in r²SCAN, but in the hybrids only at saddles with a narrow gap. \"HSE06, relaxed\" is no single point, but has each structure converged again in HSE06. At each charge DFT relaxed starting structures about the site, and for a full shell that stayed there a learned potential proposed more. The lowest form at the site was taken, which needn't be the lowest in the cell. Where hops were searched, it then settled, step by step, into any lower minimum that it reaches with its electrons kept, either over less than 0.2 eV or, if that minimum is no hop away, by a way no higher than its lowest hop. Values are for the settled form unless they say otherwise. Only forms with the H on metal were searched, and a hydroxyl beside trapped electrons may lie lower, as one did by 1.1 eV in r²SCAN in a cell of amorphous SnO₂. Further electrons count as the defect's if a metal within 4.2 Å of the H has a good share of them, so their trap may be a new bond beside it. Some starts at −1 moved metals, an O or the H by 1 to 3 Å to make room for one, and how fast such a form arises is unknown. The learned potential followed up only the first round of those starts, and only where that gave a new or lower form. A formation energy has the Fermi level at the conduction edge, counts O from ½O₂ and H from ½H₂ at rest, and has Kumagai and Oba's correction for a charge's images. A level (q/q′) is the Fermi level at which those charges tie. Levels are counted from the same method's conduction edge in the perfect cell, with its atoms at rest, so a negative one is in the gap and a positive one in the band. That edge is at Γ, from a 2×2×2 mesh. Electrons that spread over more than a quarter of the atoms are the band's, and give no value. Atoms' shares and charges, lengths and harmonic wavenumbers are r²SCAN's. A free energy adds the ideal gas and three modes for each atom that comes or goes, and no other change in the film's vibrations or edges. To see whether the glass itself had relaxed, each full shell's form was undone, with any missing O put back in the best of up to 25 holes. A form one hop away wasn't, and may include such a gain. It's the end of one of the lowest few hops, and others may end lower. A metal counts as bonded to O and to H within 2.6 and 2.35 Å for Sn and 2.5 and 2.25 Å for Zn. A bond to O is broken or made if it passes that by 0.15 Å on both sides. Coordinates are in Å from the O, the vacant site, the H or the middle of two H.", "film's_making": "The film is modelled by 6 cubic and periodic cells of 152 atoms, with no surface and no hydrogen of their own. They're fully oxidised (Sn at +4, Zn at +2), so no cation dopes them, and they have no carriers. A learned potential cooled each from a melt, at 30 K/ps from 1,900 to 700 K, at no pressure. Its cations began mixed at random, and cells so small can't show whether they would separate. r²SCAN relaxed the cells to zero pressure, though a cube keeps a shear stress, mostly of 1 to 2 GPa, and aged them: it put a vacancy (neutral, and +2) or a proton at each O, or a hydride beside each metal atom, relaxed, undid that and relaxed again, and kept forms that were over 0.04 eV lower with no O–O or metal–metal bond. A wider search can still find lower ones. A sputtered or ALD film isn't made so, and its structure may differ.", "known_errors": "A random sample of defects was repeated, across some tens of amorphous oxides of In or Sn with various other cations. At the same structures, 34 r²SCAN levels differed in VASP by 0.03 eV, and 70 formation energies by 0.05 (root mean squares; 2 and 4% of the gap). From each method's conduction edge, 136 levels lay on average 0.53 eV higher in r²SCAN than in the RPA with G₀W₀'s edge, and 0.38 higher in HSE06 (20 and 14% of G₀W₀'s gap). DD-PBE0's and HISS's differed from the RPA's by 2 and 4% of it (root mean squares), though their gaps are 19 and 23% wider. None of those was a one-electron level, or that of a hydroxyl's own search. The following tests are of the same methods in amorphous In–Ga–Zn oxides, and not in this film. At 34 sites r²SCAN's search was repeated with twice the effort and another seed. Of their 60 forms, 49 kept their energy within 0.05 eV. Seven came out lower, by up to 0.4 eV (about 30% of r²SCAN's gap), and four higher, by up to 0.75. Forms in five compositions were relaxed again in cells eight times as large, in r²SCAN at the lower cutoff and with no new search. Some bare vacancies then gave their electrons to the band, and fell by 0.4 to 1.5 eV (30% of r²SCAN's gap or more), so the small cell can hold forms that a film wouldn't. They were all three neutral ones whose filled level lay within 0.3 eV of the conduction edge, three of 13 from there to 0.7, and seven of nine at +1 within 0.6, but none of 13 deeper forms. With electrons kept at the defect, 39 levels moved by 0.05 eV (root mean square; 4% of that gap), and 81 formation energies by 0.06, but 20 others, in which more than five atoms move over 0.5 Å, by 0.18 (15%). Those tests were made before starts that rearrange the film were added at −1. With about twice the starts, that form's energy then stayed within 0.05 eV at 11 of 16 sites, fell at two, by up to 0.7 eV (about half of r²SCAN's gap), and rose at three, by up to 0.5. In cells eight times as large, 20 forms with two electrons trapped beside one H were relaxed again too. Five of the nine whose filled level lay over r²SCAN's conduction edge or within 0.3 eV of it gave them to the band, but none of 11 deeper ones. With their electrons kept, their levels moved by 0.05 eV (root mean square; 3% of r²SCAN's gap).", "lab_check": "Nothing that this method gives for defects in this film has been checked against measurements. Against six measured amorphous oxides with Sn or Mg, HSE06's gaps were on average 31% too narrow, and HISS's and DD-PBE0's 12 and 15% off (root mean squares). What follows is of the same method in oxides of In, Ga and Zn alone. We found no measured thermodynamic level or formation energy of this defect in an amorphous film, so those and their trends with composition are unchecked. In crystalline ZnO, r²SCAN makes H on an O site a shallow donor, as is observed. Five of hydrogen's harmonic wavenumbers in crystalline ZnO and In₂O₃ were 5.3% from measured ones in r²SCAN (root mean square, with the stretches' anharmonicity taken out), which just misses our bar of 5%. This defect's two were 8% low and 5% high. HSE06's gap of amorphous InGaZnO₄ is 21% under measured ones, and DD-PBE0's and HISS's are 8 to 9% over.", "cell": {"atoms": "Sn38 Zn19 O95", "side_Å": 12.23, "film's_density_g/cm³": 6.33}, "site": "cell 4, site 80 (Sn2Zn), an O that was chosen at random, apart from its cell's others", "that_O_in_the_perfect_film": {"its_metals_(and_how_many_O_each_has)": "Zn at 2.03 Å (4 O), Sn at 2.09 Å (6 O), Sn at 2.12 Å (6 O)", "Bader_charge_e": -1.27, "electron's_potential_energy_over_the_mean_at_O_eV": 0.08, "atoms_within_3.5_Å_xyz": "O 0.00 0.00 0.00; Zn 0.88 1.53 1.00; Sn -0.12 0.45 -2.04; Sn 1.09 -1.82 -0.01; Zn -2.38 -0.23 1.02; O 0.45 -1.58 -2.03; O 1.48 1.67 -1.55; O -0.41 -2.66 1.16; O 1.81 -1.45 1.88; O -1.90 1.58 1.70; O -2.21 0.05 -2.11; O 2.84 1.19 0.92; O 0.75 1.10 2.93; O 2.95 -1.17 -0.81; O -1.11 2.26 -2.21; O -1.25 -0.79 3.08; O -2.55 -2.26 -0.28; Zn 3.18 0.94 -0.92"}, "cell's_gap_eV": {"r²SCAN": 1.15, "HSE06": 2.21, "DD-PBE0": 3.02, "HISS": 3.21, "HSE06, relaxed": 2.28}, "calculated_static_permittivity_in_the_correction": 14.4, "charges": [{"charge": "+1", "starting_structures": "28", "hydrogen_is": "H on metal", "hydrogen": [{"nearest_O_Å": 2.381, "its_metals": "Sn at 1.79 Å (5 O), Zn at 2.11 Å (4 O)", "Bader_charge_e": -0.43}], "has_settled_at_another_O_site": {"its_metals_(and_how_many_O_each_has)": "Zn at 1.99 Å (4 O), Sn at 2.04 Å (6 O), Sn at 2.05 Å (6 O)", "Bader_charge_e": -1.28, "electron's_potential_energy_over_the_mean_at_O_eV": 0.51}, "from_the_chosen_site_Å": 0.59, "film's_change": {"furthest_move": "O by 1.88 Å", "move_over_0.5_Å": "3 O and 1 Zn", "bonds_broken": "3 Sn–O and 4 Zn–O", "bonds_made": "4 Sn–O and 2 Zn–O"}, "atoms_within_3.5_Å_xyz": "H 0.00 0.00 0.00; Sn 0.66 -1.65 -0.15; Zn 0.27 1.92 0.82; O -0.97 2.05 -0.72; O -0.14 -1.26 -2.13; Sn -0.65 0.82 -2.32; O 1.38 -1.32 1.77; O 2.22 1.36 0.72; O -0.86 -2.43 1.01; O 2.52 -1.10 -0.98; O 1.20 1.72 -2.13; Zn 2.64 0.93 -1.06; O 0.16 1.30 2.70; Zn -3.11 -0.05 0.94; O -2.49 1.74 1.59; O -1.81 -0.63 2.90", "H's_wavenumbers_cm⁻¹": [1625, 844, 628], "formation_energy_eV": {"r²SCAN": 2.65, "HSE06": 2.55, "DD-PBE0": 2.9, "HISS": 3.02, "HSE06, relaxed": 2.63}, "of_which_the_images'_correction_in_r²SCAN_eV": 0.07, "formation_energy_at_the_chosen_site,_before_it_settles_eV": {"r²SCAN": 2.65, "HSE06": 2.58, "DD-PBE0": 2.93, "HISS": 3.07, "HSE06, relaxed": 2.65}, "to_add_for_a_free_energy_eV": {"note": "Those two gases can't be in equilibrium together. In H₂, water sets a far lower potential for O, which wasn't calculated."}}, {"charge": "0", "starting_structures": "8, of which 1 trapped their charge elsewhere in the film and 7 gave electrons to the conduction band"}, {"charge": "−1", "starting_structures": "82, of which 61 gave electrons to the conduction band, 2 trapped their charge elsewhere in the film and 1 went to another place or bonding", "hydrogen_is": "H on metal", "hydrogen": [{"nearest_O_Å": 2.56, "its_metals": "Sn at 1.81 Å (5 O), Zn at 1.92 Å (4 O)", "Bader_charge_e": -0.42}], "trapped_electrons": {"of_the_highest_filled_level": "Sn with 4 O has 16% (and gains 0.74 e), Sn with 5 O has 11% (and gains 0.46 e)", "closest_of_those_metals": "Sn–Sn at 2.82 Å, against 3.55 in the perfect film"}, "from_the_chosen_site_Å": 0.58, "film's_change": {"furthest_move": "O by 1.55 Å", "move_over_0.5_Å": "5 O, 5 Sn and 5 Zn", "bonds_broken": "7 Sn–O and 4 Zn–O", "bonds_made": "6 Sn–O and 6 Zn–O"}, "atoms_within_3.5_Å_xyz": "H 0.00 0.00 0.00; Sn 0.70 -1.66 -0.21; Zn 0.42 1.75 0.67; O -0.26 -1.18 -2.26; O 1.39 -1.32 1.70; O -1.56 1.70 -1.28; O 1.01 1.75 -1.72; O 0.25 1.09 2.50; O -0.87 -2.48 0.93; O 2.36 1.40 0.66; O 2.43 -1.02 -1.14; Sn -0.50 0.84 -2.77; Zn 2.68 0.97 -1.15; O -2.40 1.70 1.39; Zn -3.11 -0.06 1.13; Sn -0.20 -2.04 2.82; O -1.75 -0.70 2.94", "H's_wavenumbers_cm⁻¹": [1500, 905, 730], "trapped_electrons'_Kohn–Sham_level_eV": {"r²SCAN": -0.64, "HSE06": -1.32, "DD-PBE0": -2.07, "HISS": -2.0, "HSE06, relaxed": -1.4}, "formation_energy_eV": {"r²SCAN": 5.16, "HSE06": 4.83, "DD-PBE0": 4.51, "HISS": 4.82, "HSE06, relaxed": 4.77}, "of_which_the_images'_correction_in_r²SCAN_eV": 0.09, "to_add_for_a_free_energy_eV": {"note": "Those two gases can't be in equilibrium together. In H₂, water sets a far lower potential for O, which wasn't calculated."}}], "level_(+1/−1)_from_the_conduction_edge_eV": {"r²SCAN": 1.25, "HSE06": 1.14, "DD-PBE0": 0.8, "HISS": 0.9, "HSE06, relaxed": 1.07}, "stable_charge_at_the_conduction_edge,_before_any_hop": {"r²SCAN": "+1", "HSE06": "+1", "DD-PBE0": "+1", "HISS": "+1", "HSE06, relaxed": "+1"}, "those_methods_agree_on_it": true, "formation_energy_of_this_site's_vacancy_with_no_H,_before_any_settling_elsewhere,_by_charge_eV": {"+2": {"r²SCAN": 2.7, "HSE06": 2.75, "DD-PBE0": 3.47, "HISS": 3.81}, "0": {"r²SCAN": 4.09, "HSE06": 3.79, "DD-PBE0": 3.82, "HISS": 4.11, "HSE06, relaxed": 3.8}}, "energy_of_filling_it_from_H₂,_for_each_H,_with_electrons_at_the_conduction_edge_eV": {"from charge 0 to +1": {"r²SCAN": -1.44, "HSE06": -1.21, "DD-PBE0": -0.89, "HISS": -1.05, "HSE06, relaxed": -1.14}, "from charge +2 to +1": {"r²SCAN": -0.06, "HSE06": -0.17, "DD-PBE0": -0.54, "HISS": -0.74}}, "notes": ["At charge +1, it settled outside the places or the bonding that were searched, and the values are for where it went.", "At charge +1, the film doesn't go back once the defect is undone, but in r²SCAN stays 0.46 eV over where it began.", "At charge −1, the film doesn't go back once the defect is undone, but in r²SCAN stays 0.93 eV over where it began."], "note_on_the_runs": "A run of rough relaxations has up to four, with the time of all and the steps of the longest.", "run_times": ["rough r²SCAN relaxations of a search, in our DFT code, 61 runs (152 atoms): 48 to 1,495 s each on 4 vCPUs (AMD EPYC, AMD EPYC 9755, Intel Xeon).", "relaxations with a learned potential, and not DFT, 2 runs (152 atoms): 7 to 8 s each on one shared H100.", "r²SCAN relaxation and single point, in our DFT code, 6 runs (152 atoms): 152 to 334 s each on 8 vCPUs (AMD EPYC, AMD EPYC 9755, Intel Xeon).", "single points in HSE06, DD-PBE0, HISS, with the search for lower states, in our DFT code, 4 runs (152 atoms): 35 to 52 s each on one H100.", "HSE06 relaxation and single point, in our DFT code, 4 runs (152 atoms): 19 to 37 s each on one H100.", "r²SCAN force constants by finite differences, in our DFT code, 3 runs (152 atoms): 158 to 207 s each on 8 vCPUs (AMD EPYC, AMD EPYC 9755).", "the molecule O₂ in each method, in our DFT code (2 atoms): 289 s on 8 vCPUs (AMD EPYC 9755).", "the molecule H₂ in each method, in our DFT code (2 atoms): 115 s on 8 vCPUs (AMD EPYC 9755).", "single points in r²SCAN, HSE06, DD-PBE0, HISS, with the search for lower states, in our DFT code (152 atoms): 96 s on one H100.", "single points in HSE06, with the search for lower states, in our DFT code (152 atoms): 32 s on one H100."]}